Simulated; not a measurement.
{"formula": "TlSr2Al2F11", "space_group": "I4/mmm", "property": "Bader charges", "method": {"name": "r²SCAN, with Bader's analysis of the density", "program": "our DFT code", "known_error": "In our tests on over 100 crystals, our DFT code's and VASP's mean charges of an element differed by 0.01 e in the median, and by about 0.3 e at most, in perchlorates, where our DFT code's match a calculation with all the electrons."}, "notes": ["A Bader charge is not an oxidation state: in a salt it's usually smaller, and in an alloy it also counts how the atoms share the space.", "Our own script averages the atoms' charges, and gives any maximum of the density on a bond between two like atoms of a non-metal or metalloid to those atoms.", "The values leave out spin–orbit coupling.", "The remaining notes are on the crystal's structure and ground state.", "Without spin–orbit coupling, the gap in r²SCAN of a halide of Tl or Pb is typically about 10% too narrow.", "With spin–orbit coupling a gap in r²SCAN is usually too narrow, so it needn't be nearer the real one than the gap without."], "values": {"mean_charges_e": {"Tl": 0.93, "Sr": 1.75, "Al": 2.63, "F": -0.88}, "mean_basin_volumes_Å3": {"Tl": 30.4, "Sr": 16.0, "Al": 3.0, "F": 14.1}}, "structure": {"cell": {"a": 5.658, "c": 14.346}, "sites": [["Tl", "2a", 0, 0, 0], ["Sr", "4d", 0, 0.5, 0.25], ["Al", "4e", 0, 0, 0.3754], ["F", "2b", 0, 0, 0.5], ["F", "4e", 0, 0, 0.2484], ["F", "16m", 0.2242, 0.2242, 0.3672]], "relaxed_in": "r²SCAN", "starting_structure": "a calculated one, made by putting other elements into a structure from the Materials Project or the Crystallography Open Database and relaxing it with the learned potential PET-OMat"}, "ground_state": {"method": "r²SCAN", "program": "our DFT code", "energy_above_hull_meV_per_atom": 9, "magnetic_order": "none"}, "notes_on_the_results": {"notes": ["The basins leave out 3% of the cell, where the density is under 0.001 electrons per bohr³."]}, "run_times": {"this_property": ["Our DFT code, r²SCAN single point with Bader charges (16 atoms, 200 k-points): 26 s on 4 vCPUs (Intel Xeon)."]}}